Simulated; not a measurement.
{"formula": "La2Fe5Co12", "space_group": "R-3m", "property": "plasma frequency and Fermi velocity", "method": {"name": "r²SCAN", "program": "The DFT code and BoltzTraP2 26.3.1", "known_error": "In our tests on 28 metals, its plasma frequencies missed the measured ones by 13% in the median and were mostly too high, most of all in the magnets Fe and FeSn, at 1.7 and 2.6 times the measured."}, "notes": ["BoltzTraP2 interpolated the bands from 1794 irreducible k-points. The sums over the Fermi surface are at 300 K, without spin–orbit coupling. The plasma frequency is Drude's, unscreened. All electrons are taken to have one mean free path λ, which isn't calculated. Correlations that make electrons heavier are left out.", "These are the figures of the magnetic order that is given, and can change much with that order.", "The remaining notes are on the crystal's structure and ground state.", "r²SCAN puts the magnetic metals Cr, Fe and Co too low in energy beside many of their compounds, so one that has been made can seem unstable, most of all where that element is among its competing phases.", "r²SCAN can give a metal moments that are too large, or that the real one lacks, and can choose the wrong order."], "structure": {"cell": {"a": 8.488, "c": 12.371}, "sites": [["La", "6c", 0, 0, 0.3446], ["Fe", "6c", 0, 0, 0.0947], ["Fe", "9d", 0.5, 0, 0.5], ["Co", "18f", 0.2824, 0, 0], ["Co", "18h", 0.1638, 0.8362, 0.1738]], "relaxed_in": "r²SCAN", "starting_structure": "a calculated one from the Alexandria database"}, "values": {"plasma_frequency_eV": 2.98, "rms_fermi_velocity_1e5_m_per_s": 2.41, "resistivity_times_mean_free_path_1e-16_ohm_m2": 20.4, "lowest_plasma_frequency_eV": 2.95, "highest_plasma_frequency_eV": 2.99, "resistivity_times_mean_free_path_along_best_axis_1e-16_ohm_m2": 20.0, "resistivity_times_mean_free_path_along_worst_axis_1e-16_ohm_m2": 20.5, "spin_polarisation_of_current_percent": 80}, "ground_state": {"method": "r²SCAN", "program": "dft", "energy_above_hull_meV_per_atom": 126, "magnetic_order": "ferromagnetic"}, "notes_on_the_results": {"notes": ["The plasma frequency is 2.99 eV in the ab plane and 2.95 along c, with a root mean square of 2.98.", "The resistivity times λ is 20.5 × 10⁻¹⁶ Ω m² in the ab plane and 20.0 along c, with a harmonic mean of 20.4.", "The mean plasma frequency is 2.82 eV for the majority spin and 0.95 eV for the minority spin, which add in squares. In these sums the two spins have 0.15 and 0.65 states per eV and atom, with root-mean-square velocities of 5.30 and 0.85 × 10⁵ m/s. With one relaxation time, the current's spin polarisation is 80%, in favour of the majority spin."]}, "run_times": {"this_property": ["r²SCAN single point with band energies, 23 runs (19 atoms, 400 k-points, spin-polarised): from 43 s (bands at 145 k-points) to 2.8 min (bands at 224 k-points) on 16 vCPUs, summing to 36 min.", "BoltzTraP2, band interpolation and Boltzmann transport, 5 runs (19 atoms): from 7 s (25 bands, 50 irreducible k-points) to 31 s (25 bands, 1,794 irreducible k-points) on 4 vCPUs (AMD EPYC), summing to 76 s.", "Together these used 9.8 vCPU-hours."]}}